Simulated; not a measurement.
{"formula": "PdAg4Sn", "space_group": "C2/m", "property": "Bader charges", "method": {"name": "r²SCAN, with Bader's analysis of the density", "program": "our DFT code", "known_error": "In our tests on over 100 crystals, our DFT code's and VASP's mean charges of an element differed by 0.01 e in the median, and by about 0.3 e at most, in perchlorates, where our DFT code's match a calculation with all the electrons."}, "notes": ["A Bader charge is not an oxidation state: in a salt it's usually smaller, and in an alloy it also counts how the atoms share the space.", "Our own script averages the atoms' charges, and gives any maximum of the density on a bond between two like atoms of a non-metal or metalloid to those atoms.", "Electrons between the atoms, as in an electride, count as an atom's unless the density has a maximum there.", "The values leave out spin–orbit coupling."], "values": {"mean_charges_e": {"Pd": -0.32, "Ag": -0.02, "Sn": 0.41}, "mean_basin_volumes_Å3": {"Pd": 18.1, "Ag": 17.2, "Sn": 19.2}}, "structure": {"cell": {"a": 9.213, "b": 4.352, "c": 5.599, "beta": 109.16}, "sites": [["Pd", "2a", 0, 0, 0], ["Ag", "4i", 0.3305, 0, 0.1625], ["Ag", "4i", 0.3351, 0, 0.6733], ["Sn", "2c", 0, 0, 0.5]], "relaxed_in": "r²SCAN", "starting_structure": "a calculated one from the Alexandria database"}, "ground_state": {"method": "r²SCAN", "program": "our DFT code", "energy_above_hull_meV_per_atom": 98, "magnetic_order": "none"}, "run_times": {"this_property": ["Our DFT code, r²SCAN single point with Bader charges (6 atoms, 972 k-points): 29 s on 4 vCPUs (AMD EPYC)."]}}